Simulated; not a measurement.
{"formula": "TlSr2ScO5", "space_group": "Ima2", "property": "refractive index and optical absorption", "method": {"name": "r²SCAN by independent particles, moved to HSE06's gap, without excitons, local fields, phonons or spin–orbit coupling", "program": "dft", "known_error": "In our tests on 54 crystals with direct gaps over 1.2 eV, it missed the refractive index measured below the gap by 3% on average, while Abbe numbers were about a quarter too high, and absorption near the edge was often only half the measured."}, "notes": ["If p, d or f levels of Tl form a band edge, spin–orbit coupling mixes them, which can brighten a weak or forbidden transition, though not one that parity forbids, and can shrink the spread between polarisations.", "The onsets share the error of HSE06's gap. In our tests on 150 semiconductors to which it gave 1 to 4 eV, HSE06 missed the measured gap by 0.3 eV on average, and was up to about 1 eV too narrow in ionic ones.", "The remaining notes are on the crystal's structure and ground state.", "The gap in r²SCAN is typically 20 to 30% too narrow, by our tests."], "values": {"refractive_index_at_long_wavelengths": 2.02, "electronic_permittivity": 4.08, "refractive_index_at_589_nm": 2.11, "refractive_index_at_589_nm_by_polarisation": {"along a": 2.22, "along b": 2.06, "along c": 2.05}, "birefringence_at_long_wavelengths": 0.133, "birefringence_at_589_nm": 0.169, "abbe_number": null, "onset_of_direct_absorption_at_1_per_μm_eV": 3.09, "onset_above_band_gap_eV": 0.71, "onset_of_direct_absorption_at_10_per_μm_eV": 3.43, "direct_absorption_at_589_nm_per_μm": 0, "efficiency_of_an_ideal_solar_cell_0.5_μm_thick_by_direct_absorption_percent": 7.1}, "structure": {"cell": {"a": 16.389, "b": 5.889, "c": 5.741}, "sites": [["Tl", "4b", 0.25, 0.0455, 0], ["Sr", "8c", 0.1045, 0.5157, 0.0292], ["Sc", "4a", 0, 0, 0.0363], ["O", "4b", 0.25, 0.0906, 0.6088], ["O", "8c", 0.0107, 0.2468, 0.7853], ["O", "8c", 0.1306, 0.5618, 0.5634]], "relaxed_in": "r²SCAN", "starting_structure": "a guess, made by putting other elements into another crystal's structure, and relaxing or resizing it with learned potentials"}, "ground_state": {"method": "r²SCAN", "program": "dft", "energy_above_hull_meV_per_atom": 0, "magnetic_order": "none"}, "notes_on_the_results": {"notes": ["Every transition is moved up by 0.99 eV, which makes the least direct gap 2.38 eV, as in HSE06. That is also its band gap.", "The transition across r²SCAN's least direct gap, at Γ, is weak: its Kane energy 2|p|²/m is 0.09 eV, as a mean over polarisations (0.01 along a, 0.00 along b and 0.27 along c). That is summed over the 2 transitions within about 0.03 eV of the lowest. The first transition at that point whose mean Kane energy is 1 eV or more lies 0.76 eV higher.", "Direct absorption that is under 1 per μm, but can still matter in a thick piece, begins at the least direct gap of 2.38 eV.", "Some polarisation reaches 1 per μm at 2.75 eV, and at 3.21 eV all of them do, a spread of 0.46 eV. By axis, it is first reached at 3.10 eV along a, 2.75 eV along b and 3.21 eV along c.", "Up to 9 eV, the mean ε₂, smoothed by 0.1 eV, has peaks of 2.4 at 3.9 eV, 2.2 at 4.7 eV and 4.3 at 7.2 eV.", "The mean index rises by 0.0947 from 656 to 486 nm, for an Abbe number of 11.7, which doesn't count, since the crystal absorbs at or near those wavelengths.", "Sunlight (AM1.5G) offers 7.8 mA/cm² above the band gap of 2.38 eV, of which a film 500 nm thick on a mirror, with no reflection at its front, absorbs 3.7. With only the radiative loss of a perfect absorber with that gap, a film's efficiency would be 7.1%."]}, "run_times": {"this_property": ["HSE06 single point with band energies (18 atoms, 64 k-points, bands at 1 k-point): 28 s on 16 vCPUs (AMD EPYC).", "r²SCAN single point with independent-particle optics (18 atoms, 64 k-points, 162 bands, k·p interpolation between the k-points): 1.7 min on 4 vCPUs (AMD EPYC).", "r²SCAN single point with independent-particle optics (18 atoms, 64 k-points, 1 k-point for the optics, 54 empty bands): 35 s on 4 vCPUs (AMD EPYC).", "Together these used 17 vCPU-minutes."]}}